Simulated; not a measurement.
{"material": "amorphous Al₅₁Y₄₉ oxynitride with 43% N", "family": "amorphous high-κ oxides", "design": {"base": "Al", "second": "Y", "second_percent": 49, "third": null, "third_percent": 0, "fourth": null, "fourth_percent": 0, "nitrogen": 43}, "nominal_atomic_percent": {"Al": 22.82, "N": 23.76, "O": 31.49, "Y": 21.93}, "method": "One cell of this glass, which learned potentials quenched from the melt and DFT then relaxed. One cell's values scatter about the glass's. Springs kept the hot anions from pairing. So fast a quench leaves more disorder than a real glass has, and the composition may really crystallise or unmix. VASP then calculated the cells in r²SCAN+rVV10 at one k-point, without spin. A cell counts as relaxed if no force is over 0.15 eV/Å. A learned potential proposes how the ions follow a strain or a field, and directions in which it slides are pinned. That can leave one cell's modulus a fifth too high. The moduli are Voigt's averages, an upper bound. Neighbours are counted within 1.32 times the cation's usual distance to its three nearest anions, and their means are over the cations. The mean bond length averages each kind of bond's median. The formation energy is from the elements' crystals and molecules, whose runs had their own cutoff and k-meshes, with no correction. The electrons' responses are plain r²SCAN's. The spectrum is of independent electrons on a finer mesh, with the empty bands raised by HSE06's shift. Tauc's line is fitted where α is 30,000 to 200,000 per cm, and no gap is given where it ends well below the cells' lowest transitions. The index is at 633 nm, from ε∞ in a finite field, with that spectrum's dispersion.", "check_against_measurements": {"summary": "Against measurements on dense films and bulk glasses of oxides and oxynitrides, this method's mean error, and its root-mean-square error in a change, were: density 1% low and 5% (45 cases); Young's modulus 18% low and 21% (29 cases); index 1% high and 3% (34 cases); dielectric constant κ 3% low and 37% (76 cases); Tauc gap 13% low and 23% (31 cases, and 1 with no value). Over amorphous materials of all sorts, they were 1% high and 2% for 50 bond lengths, and 1% high and 13% for 53 coordination numbers. No formation energy or thermal conductivity was compared.", "properties": {"density": {"bar": "met", "least_change_taken_as_resolved": "12%"}, "Young's modulus": {"bar": "missed, with an error in a change of 21% (23% among films), against a bar of 11% and 64% for predicting no change", "least_change_taken_as_resolved": "26%"}, "refractive index": {"bar": "missed, with an error in a change of 4.1% among films, against a bar of 3.5% and 19% for predicting no change", "least_change_taken_as_resolved": "7%"}, "dielectric constant κ": {"bar": "missed, with an error in a change of 37% (45% among films), against a bar of 15% and 90% for predicting no change", "least_change_taken_as_resolved": "57%"}, "Tauc gap": {"bar": "missed, with an error in a change of 23%, against a bar of 9% and 39% for predicting no change", "least_change_taken_as_resolved": "26%"}, "mean bond length": {"bar": "missed, with an error in a change of 2.7% among films, against a bar of 2% and 22% for predicting no change", "least_change_taken_as_resolved": "4%"}, "mean coordination number": {"bar": "missed, with an error in a change of 13% (15% among films), against a bar of 10% and 69% for predicting no change", "least_change_taken_as_resolved": "17%"}}}, "atoms_in_the_cell": {"Al": 22, "N": 23, "O": 30, "Y": 21}, "density_g_per_cm3": 4.152, "youngs_modulus_gpa": 123.091, "mean_coordination": 4.907, "mean_bond_length_angstrom": 2.123, "formation_energy_ev_per_atom": -2.609, "static_dielectric_constant": 13.567, "refractive_index": 2.061, "tauc_gap_ev": 3.888, "bulk_modulus_gpa": 100.488, "shear_modulus_gpa": 47.494, "electronic_dielectric_constant": 4.074, "hse06_gap_between_levels_at_gamma_ev": 3.489, "failures": [], "structure_from_the_learned_potential": {"cubic_cell_side_angstrom": 10.955, "positions_angstrom": {"Al": [[4.143, 3.754, 7.536], [5.59, 6.563, 6.901], [5.944, 9.951, 3.895], [5.337, 4.34, 4.717], [1.714, 3.057, 6.831], [1.173, 5.652, 8.22], [8.48, 9.619, 9.467], [6.59, 4.349, 8.356], [0.191, 8.815, 7.827], [5.211, 1.219, 5.929], [4.053, 8.575, 4.862], [9.976, 3.398, 8.278], [10.235, 1.945, 2.573], [10.631, 4.277, 4.696], [4.59, 0.339, 1.655], [6.565, 7.296, 9.539], [8.763, 7.601, 0.797], [10.892, 8.58, 10.953], [7.925, 1.41, 7.726], [3.418, 4.802, 2.14], [4.741, 2.739, 10.834], [2.073, 2.197, 1.034]], "N": [[3.247, 3.578, 0.698], [10.414, 6.851, 0.504], [5.387, 8.177, 3.648], [6.75, 9.027, 9.047], [5.753, 2.491, 4.726], [9.329, 8.716, 7.943], [9.168, 9.315, 0.186], [7.169, 7.287, 6.329], [10.508, 0.275, 3.307], [4.706, 10.399, 5.346], [5.63, 4.686, 6.618], [0.233, 2.247, 7.492], [2.485, 4.651, 7.343], [3.541, 2.12, 6.669], [6.225, 0.173, 2.534], [4.635, 0.914, 10.863], [2.385, 8.211, 4.068], [8.524, 0.519, 9.17], [8.06, 3.231, 8.055], [3.69, 4.647, 3.972], [5.054, 3.719, 9.225], [1.131, 7.283, 7.344], [3.582, 9.848, 1.768]], "O": [[3.047, 1.379, 2.368], [9.561, 3.023, 3.928], [7.142, 7.038, 0.284], [6.823, 4.914, 3.766], [2.183, 6.04, 1.822], [9.485, 4.831, 5.937], [8.745, 1.532, 1.654], [8.816, 7.806, 2.584], [5.048, 6.707, 8.674], [1.683, 5.671, 9.869], [0.801, 9.25, 9.529], [3.463, 7.831, 10.575], [0.601, 10.422, 7.131], [6.242, 3.098, 0.909], [4.791, 5.723, 1.354], [10.471, 5.059, 8.559], [1.508, 0.986, 10.814], [1.11, 3.293, 5.127], [3.532, 10.014, 8.548], [0.558, 2.882, 1.756], [0.372, 5.768, 4.177], [8.736, 4.354, 0.675], [10.246, 2.781, 9.955], [7.431, 5.86, 8.831], [4.102, 7.425, 6.29], [7.644, 9.608, 4.468], [1.853, 0.652, 4.87], [6.26, 0.841, 7.327], [0.974, 9.074, 1.348], [8.552, 1.282, 6.08]], "Y": [[3.835, 7.738, 1.997], [6.904, 2.15, 2.793], [0.014, 0.752, 9.209], [2.244, 6.195, 5.312], [9.058, 6.491, 7.454], [1.793, 10.311, 3.066], [8.728, 10.218, 2.398], [6.91, 5.164, 1.449], [7.894, 3.407, 5.645], [5.509, 10.82, 9.171], [2.736, 10.9, 6.653], [10.92, 4.728, 0.103], [3.027, 2.452, 4.248], [8.235, 2.442, 10.677], [3.14, 7.896, 8.419], [7.525, 9.416, 6.728], [0.495, 7.184, 2.544], [3.708, 5.492, 10.351], [10.671, 0.934, 5.497], [2.674, 10.033, 10.782], [7.307, 7.271, 4.132]]}}, "structure_relaxed_by_dft": {"cubic_cell_side_angstrom": 10.928, "positions_angstrom": {"Al": [[4.137, 3.741, 7.519], [5.555, 6.55, 6.888], [5.928, 9.921, 3.882], [5.32, 4.33, 4.704], [1.713, 3.046, 6.818], [1.156, 5.643, 8.175], [8.442, 9.606, 9.446], [6.576, 4.346, 8.331], [0.172, 8.788, 7.789], [5.189, 1.213, 5.909], [4.04, 8.55, 4.857], [9.956, 3.385, 8.256], [10.217, 1.921, 2.569], [10.594, 4.265, 4.665], [4.597, 0.342, 1.663], [6.532, 7.282, 9.521], [8.742, 7.582, 0.781], [10.871, 8.558, 10.905], [7.891, 1.41, 7.712], [3.397, 4.786, 2.125], [4.73, 2.732, 10.809], [2.075, 2.179, 1.037]], "N": [[3.224, 3.572, 0.679], [10.386, 6.838, 0.472], [5.379, 8.14, 3.654], [6.719, 9.012, 9.03], [5.747, 2.485, 4.713], [9.288, 8.713, 7.923], [9.155, 9.3, 0.181], [7.145, 7.269, 6.331], [10.474, 0.244, 3.301], [4.694, 10.369, 5.326], [5.609, 4.674, 6.602], [0.229, 2.226, 7.466], [2.484, 4.642, 7.34], [3.525, 2.114, 6.65], [6.241, 0.17, 2.526], [4.623, 0.911, 10.85], [2.37, 8.189, 4.057], [8.487, 0.529, 9.161], [8.046, 3.23, 8.033], [3.677, 4.642, 3.954], [5.056, 3.695, 9.202], [1.079, 7.253, 7.274], [3.597, 9.817, 1.784]], "O": [[3.066, 1.378, 2.359], [9.531, 3.002, 3.915], [7.118, 7.032, 0.284], [6.81, 4.903, 3.769], [2.155, 6.01, 1.787], [9.468, 4.819, 5.921], [8.741, 1.515, 1.632], [8.794, 7.753, 2.568], [5.021, 6.684, 8.656], [1.708, 5.785, 9.802], [0.815, 9.199, 9.479], [3.515, 7.832, 10.572], [0.6, 10.38, 7.1], [6.233, 3.103, 0.915], [4.786, 5.69, 1.353], [10.454, 5.039, 8.549], [1.502, 0.975, 10.792], [1.112, 3.329, 5.126], [3.523, 9.978, 8.525], [0.583, 2.859, 1.79], [0.34, 5.757, 4.122], [8.754, 4.345, 0.726], [10.239, 2.777, 9.935], [7.41, 5.847, 8.83], [4.069, 7.415, 6.288], [7.628, 9.573, 4.458], [1.837, 0.663, 4.864], [6.234, 0.84, 7.306], [0.991, 9.063, 1.316], [8.516, 1.261, 6.069]], "Y": [[3.834, 7.709, 1.996], [6.923, 2.152, 2.789], [0.003, 0.742, 9.201], [2.205, 6.178, 5.289], [9.036, 6.482, 7.45], [1.798, 10.283, 3.069], [8.692, 10.182, 2.374], [6.915, 5.17, 1.467], [7.87, 3.404, 5.634], [5.489, 10.807, 9.153], [2.729, 10.865, 6.641], [0.017, 4.732, 0.106], [3.008, 2.457, 4.236], [8.219, 2.459, 10.649], [3.085, 7.854, 8.431], [7.479, 9.411, 6.709], [0.481, 7.185, 2.524], [3.715, 5.481, 10.315], [10.624, 0.887, 5.496], [2.683, 9.997, 10.764], [7.298, 7.251, 4.138]]}}, "run_times": ["melt and quench on the learned potential PET-MAD-S 1.6 (with VASP's single points, to correct its pressure), 6 runs (96 to 103 atoms): 6,403 to 7,623 s each on 4 vCPUs (AMD EPYC).", "r²SCAN+rVV10 relaxation in VASP, 6 runs (96 to 103 atoms): 308 to 1,053 s each on 16 vCPUs (AMD EPYC).", "r²SCAN response to a field in VASP, 4 runs (96 to 103 atoms): 1,475 to 2,536 s each on 16 vCPUs (AMD EPYC).", "r²SCAN+rVV10 force constants in VASP, 4 runs (96 to 103 atoms): 494 to 879 s each on 16 vCPUs (AMD EPYC).", "r²SCAN+rVV10 elastic constants in VASP, 6 runs (96 to 103 atoms): 1,014 to 1,592 s each on 16 vCPUs (AMD EPYC).", "HSE06 levels in VASP, 4 runs (96 to 103 atoms): 113 to 420 s each on 16 vCPUs (AMD EPYC, Intel Xeon).", "r²SCAN optical spectrum in VASP, 4 runs (96 to 103 atoms): 840 to 1,055 s each on 16 vCPUs (AMD EPYC)."]}